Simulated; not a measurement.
{"formula": "S2I2O11", "space_group": "P2_1/c", "property": "point defect", "of": {"defect": "interstitial Li"}, "method": {"name": "HSE06 supercell at one k-point, with the atoms held where r²SCAN+rVV10 left them after a search in PBEsol, and corrected for its size", "program": "VASP 6.6.1, with our DFT code for the band gap and the permittivities, and pydefect 0.10.1 for the correction"}, "notes": ["Charges from +1 to −1 were calculated, in a supercell of 120 atoms whose images lie 12.1 Å apart. There, at one mean-value k-point, away from Γ, VASP relaxed seven defect structures with PBEsol, and then, with r²SCAN+rVV10, the best at each charge that the defect held. A relaxation stops, often at its first step in the second functional, once it is predicted to gain under 4 meV more in the first or 8 meV in the second, and that gain is counted. One that runs out of steps may have up to 50 meV left. The size correction (after Kumagai and Oba) uses a static permittivity of 4.0 to 19.0 by axis.", "Only its likeliest places were calculated, so a lower one may have been missed. Only the nearest neighbours are listed, so longer bonds may be left out.", "The remaining notes are on the crystal's structure and ground state.", "The gap in r²SCAN+rVV10 is typically 20 to 30% too narrow, by our tests."], "caution": "Some of these results are doubtful; see the notes after them.", "values": {"host_band_gap_eV": 4.33, "stable_charges": [1, 0], "further_charges_may_be_stable": true, "transition_levels": [{"charges": "+1/0", "above_valence_band_eV": 3.41, "below_conduction_band_eV": 0.93}]}, "structure": {"cell": {"a": 9.13, "b": 10.251, "c": 8.742, "beta": 94.48}, "sites": [["S", "4e", 0.1884, 0.1471, 0.2199], ["S", "4e", 0.3051, 0.0948, 0.7215], ["I", "4e", 0.111, 0.6686, 0.8827], ["I", "4e", 0.4187, 0.7149, 0.3822], ["O", "4e", 0.0781, 0.6669, 0.6832], ["O", "4e", 0.0838, 0.1984, 0.096], ["O", "4e", 0.1185, 0.0812, 0.3407], ["O", "4e", 0.1759, 0.027, 0.662], ["O", "4e", 0.2086, 0.6648, 0.4011], ["O", "4e", 0.2525, 0.2227, 0.8121], ["O", "4e", 0.3103, 0.0846, 0.1575], ["O", "4e", 0.3243, 0.6181, 0.8933], ["O", "4e", 0.3878, 0.1464, 0.5947], ["O", "4e", 0.3979, 0.0325, 0.8418], ["O", "4e", 0.4181, 0.7102, 0.1812]], "relaxed_in": "r²SCAN+rVV10", "starting_structure": "a calculated one from the Materials Project"}, "ground_state": {"method": "r²SCAN+rVV10", "program": "our DFT code", "energy_above_hull_meV_per_atom": 0, "magnetic_order": "none"}, "notes_on_the_results": {"notes": ["VASP then ran HSE06 on three of the defect's structures and on the perfect cell, with the atoms held. Those are the states that were stable in r²SCAN or might become so, and the hybrid hasn't tested any other charge. The valence-band top is the perfect cell's highest level, moved by r²SCAN's step from its k-point to the true top, and the gap of 4.3 eV is HSE06's by our DFT code. These values leave out spin–orbit coupling, which narrows the ground state's gap by 0.06 eV.", "The study in r²SCAN has these doubts. A charge more negative than 0 would be unusual for this defect, and isn't counted. Whether a charge more negative than 0 is stable isn't known, since that turns on an energy that this method can't give. The hybrid ran only on its structures, so a level beside a charge of −1 isn't settled here either.", "As the Fermi level rises through the gap, the defect's charge seems to go from +1 to 0, then −1. (+1/0) lies 3.41 eV above the valence-band top and 0.93 eV below the conduction-band bottom. (0/−1) isn't settled, and came out 3.58 eV above the valence-band top and 0.75 eV below the conduction-band bottom.", "Counting from the valence-band top, the study from r²SCAN+rVV10's energies, in the same gap, has (+1/0) at 3.42 eV; (0/−1) at 3.64 eV. Not all of that study's levels are settled.", "At a charge of +1, it has 5 O at 2.10 to 2.37 Å. At a charge of 0, with one unpaired electron and 71% of the atoms' spin on one I and one O, it has 4 O at 2.01 to 2.44 Å. At a charge of −1, it has 3 O at 1.87 to 1.97 Å.", "At a charge of −1 the defect has more electrons than its kind usually holds. The extra electrons may be trapped on the host's atoms beside it, and no run shows whether they would be lower if trapped far away.", "HSE06 often makes so wide a gap too narrow, by a few tenths of an eV or, in the widest, by over 2 eV, so levels may lie further from one edge or both than is given, and one just inside the true gap may be missed."], "on_the_method": {"known_error": "This sort of defect wasn't checked systematically, but donors' levels deeper than 0.1 eV were 0.3 eV from measured ones on average, and anion vacancies' 0.5 eV."}}, "run_times": {"this_property": ["Our DFT code, r²SCAN single point, 2 runs (60 atoms): 17 s (16 k-points) and 23 s (54 k-points) on 16 vCPUs (AMD EPYC).", "Our DFT code, r²SCAN single point with band energies (60 atoms, 16 k-points, bands at 60 k-points): 52 s on 16 vCPUs (AMD EPYC).", "Our DFT code, r²SCAN single point with band energies (60 atoms, 16 k-points, bands at 15 k-points): 1.8 min on 4 vCPUs (Intel Xeon Platinum 8259CL).", "Our DFT code, HSE06 single point with band energies (60 atoms, 8 k-points, bands at 2 k-points): 4.2 min on 32 vCPUs (Intel Xeon).", "Our DFT code, r²SCAN single point with band energies (60 atoms, 36 k-points, bands at 4 k-points): 46 s on 16 vCPUs (Intel Xeon).", "Our DFT code, r²SCAN DFPT Γ-point phonons, permittivity and Born charges with their ground state (60 atoms, 16 k-points, further k-points of its own for the field's response): 11 s on one H100 GPU.", "pydefect, finite-size charge corrections, 9 runs: 2 to 4 s each on 4 vCPUs (AMD EPYC), summing to 22 s.", "Its runs, timed or not, include those on the perfect crystal, and the semilocal search for the defect's structures."]}}